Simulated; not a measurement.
{"material": "amorphous SiO₂/largely crystalline HfO₂ with an oxide layer of 50% Ge and 50% Lu, at 10.9×10¹⁴ cations/cm²", "family": "thinner and thicker dipole layers between amorphous silica and largely crystalline hafnia", "design": {"dopant": "Ge", "codopant": "Lu", "share": 50, "cations": 12}, "added_cations_1e14_per_cm2": {"Ge": 5.44, "Lu": 5.44}, "method": "Learned potentials made this structure. NEP89 quenched the two films, and PET-MAD relaxed them, and then, with every mass set to 25 u, melted the middle of the stack at 5000 K, held it at 3200 K for 4.5 ps, cooled it to 1400 K in 9 ps and then to 100 K, and relaxed it. r²SCAN at 500 eV (PAW, Γ point, dipole correction) then relaxed it for up to 12 steps, towards 0.12 eV/Å. Atoms tagged 0 stayed where the potentials put them, and those tagged 2 moved as one body. The undoped stacks' and crystalline oxides' values were calculated beforehand in the DFT code, with the same PAW files. A threshold shift is the vacuum step of a blank, which is the same stack with a layer of HfO₂, less this stack's. The blank's layer has as many cations as this one. What HSE06 adds to the blank is taken from a blank with eight. No cell was tested for whether bonds still join the silica to the hafnia.", "check_against_measurements": "At this dose the method failed its check. With La, Al and Y, mean shifts from the blank were 0.37 V off, where predicting no shift gives 0.29, though the three came out in the measured order. From the stack with no layer, which wasn't the check's zero, they were 0.20 V off. The measured values were interpolated or scaled from other doses, and the other elements and quantities are unchecked at this one. No measured shift was compared for Ge. No measured shift was compared for Lu.", "limits": "There is no silicon channel, gate metal or fixed charge, and the layer was put at the interface by hand. The potentials have no explicit long-range electrostatics. PET-MAD's energies favour large dipoles more than r²SCAN's do, so it probably exaggerates differences between layers. The slab's free faces can set its gap. The melt's height is fixed by an assumed volume for each oxide, which the added thickness mostly repeats.", "note": "This is one small glass. Its step scatters from glass to glass by 0.6 to 1.2 V, depending on the layer, so only the mean of many is a prediction. A state's shares are as the DFT code divides it among the atoms, and another division would give other shares.", "zero_of_the_shifts": "The blank only adds HfO₂ to HfO₂, which should shift nothing, yet its vacuum step lies 0.41 ± 0.05 V from that of the stack with no layer, for an unknown cause. So the zero of these shifts is unsure by about that much, and those from the blank were mostly more negative than the measured ones. This layer's mean shift is negative from the blank and positive from the stack with no layer, so the calculation doesn't show which way it moves a threshold.", "threshold_shift_of_all_cells_V": {"mean": -0.181, "standard_error": 0.082, "cells": 127, "mean_from_the_stack_with_no_layer": 0.219}, "r2SCAN": {"vacuum_step_hafnia_less_silica_eV": -1.369, "slab_gap_eV": 4.208, "highest_filled_state_shares": {"Si": 0.0, "O": 0.9, "Hf": 0.02, "Ge": 0.01, "Lu": 0.07}, "lowest_empty_state_shares": {"Si": 0.01, "O": 0.52, "Hf": 0.28, "Ge": 0.16, "Lu": 0.03}, "threshold_shift_V": -0.624, "largest_force_left_eV_per_angstrom": 0.329, "dopants": {"Ge": {"effective_coordination_number": 4.26, "oxygen_bond_angstrom": 1.782, "share_of_its_oxygens_on_Si": 0.25, "share_of_its_oxygens_on_Hf": 0.42}, "Lu": {"effective_coordination_number": 5.48, "oxygen_bond_angstrom": 2.208, "share_of_its_oxygens_on_Si": 0.31, "share_of_its_oxygens_on_Hf": 0.45}}, "Si_O_Si_bridges": 43, "oxygens_on_one_Si": 10, "O_O_bonds": 0}, "structure_from_the_learned_potentials": {"cell_angstrom": [10.5, 10.5, 31.0], "elements": "Si Si Si O O Si O Si O O O O O Si O Si O Si O O O Si O O Si O O O O O Si Si Si O Si Si O Si O O O O Si O Si O O O O O Si Si O O O Si Si O O O Si O O Si O O O O O O O O O O Hf O Hf Hf Hf O O Hf O O O O O O Hf Hf O Hf Hf O O Hf Hf O O Hf Hf Hf O O O Hf O Hf O Hf Hf O O O O O Hf O O Hf O O O O O O O O O O Hf O O O O O Hf O O Hf O O O Hf O O O Ge O Lu O Lu Ge O Ge O Lu O O O O O Lu O O Ge O Lu Ge O O O O O Lu Ge O", "tags": "011111111000010101011101111100100011001111100111110000000001000010010111211122221121122112212122121221212111221211121122111121211211222121222221111111111111111111111111111111111", "positions_angstrom": [[6.223, 4.49, 6.86], [6.195, 4.242, 9.967], [8.569, 2.72, 11.034], [5.054, 3.337, 10.659], [5.992, 4.851, 15.985], [1.124, 5.561, 11.149], [1.026, 4.928, 9.659], [1.248, 7.004, 15.4], [10.108, 5.815, 11.739], [4.187, 0.811, 6.209], [7.568, 8.087, 6.311], [6.368, 3.982, 8.388], [7.666, 4.291, 6.112], [5.158, 8.096, 12.837], [9.73, 7.758, 7.792], [4.738, 2.15, 11.672], [4.166, 2.169, 8.403], [6.691, 0.112, 12.689], [9.373, 4.705, 8.046], [9.01, 2.337, 12.522], [3.758, 4.652, 14.342], [2.181, 8.878, 13.385], [4.89, 8.663, 6.664], [1.255, 7.567, 13.88], [9.167, 7.145, 11.825], [5.72, 5.753, 10.118], [7.817, 7.06, 10.936], [7.028, 10.112, 11.185], [3.679, 10.112, 8.503], [10.27, 10.38, 7.52], [7.458, 0.102, 9.692], [9.988, 9.17, 8.534], [6.169, 7.696, 7.12], [6.127, 0.39, 8.685], [6.356, 7.221, 10.246], [2.661, 3.825, 13.43], [9.416, 6.224, 5.762], [9.2, 7.764, 6.257], [9.925, 3.23, 10.393], [2.0, 4.693, 12.216], [5.65, 9.576, 13.301], [10.052, 8.345, 11.182], [1.112, 8.465, 10.706], [8.571, 9.499, 9.211], [10.389, 3.931, 9.059], [5.328, 8.008, 11.221], [8.093, 1.55, 10.006], [7.501, 3.928, 10.871], [1.81, 7.004, 10.836], [8.805, 7.511, 13.362], [9.216, 4.729, 6.416], [3.746, 9.859, 6.883], [6.428, 7.874, 8.743], [5.076, 3.48, 6.254], [2.205, 9.547, 6.342], [0.645, 10.102, 6.186], [0.906, 2.618, 6.517], [0.977, 9.071, 9.154], [0.717, 1.18, 5.714], [7.831, 0.748, 18.286], [3.995, 2.358, 6.783], [5.842, 6.102, 6.822], [2.51, 2.918, 6.391], [4.596, 0.791, 9.166], [4.305, 0.893, 10.752], [0.59, 2.769, 8.137], [10.373, 3.712, 5.84], [1.853, 9.35, 11.84], [10.183, 8.895, 5.491], [5.806, 6.904, 13.662], [5.984, 1.625, 12.606], [3.618, 8.086, 13.382], [9.722, 4.76, 23.686], [4.439, 3.442, 21.227], [6.342, 2.054, 17.991], [6.216, 6.222, 19.754], [0.973, 0.625, 23.98], [6.222, 8.534, 25.076], [2.718, 3.287, 25.079], [6.222, 10.007, 23.687], [2.399, 4.147, 20.055], [9.672, 2.079, 21.333], [6.222, 2.035, 23.494], [9.716, 3.4, 19.473], [2.405, 9.224, 20.768], [4.47, 1.99, 25.452], [0.972, 1.995, 25.452], [4.436, 0.928, 21.9], [6.056, 2.264, 21.356], [9.722, 3.289, 25.079], [2.723, 10.01, 23.693], [9.652, 7.356, 21.467], [6.219, 3.286, 25.078], [3.382, 6.838, 19.453], [0.972, 7.243, 25.452], [9.725, 8.538, 25.081], [4.314, 10.116, 20.248], [2.722, 2.038, 23.493], [9.747, 1.562, 15.389], [4.472, 0.623, 23.978], [4.47, 5.872, 23.972], [8.274, 9.907, 19.886], [6.225, 7.284, 23.49], [4.457, 6.072, 21.725], [7.968, 1.991, 25.45], [1.26, 10.132, 19.281], [5.167, 1.92, 16.47], [2.54, 2.4, 21.38], [7.973, 7.24, 25.445], [0.971, 5.877, 23.976], [6.212, 7.552, 21.352], [0.968, 4.437, 25.505], [10.217, 8.811, 20.228], [0.632, 3.588, 21.521], [0.769, 0.347, 17.47], [4.47, 4.432, 25.5], [7.837, 4.862, 19.943], [1.051, 6.505, 21.79], [9.728, 2.04, 23.495], [2.723, 8.536, 25.079], [2.659, 1.141, 19.865], [7.909, 6.05, 21.752], [7.359, 7.664, 15.924], [7.957, 0.822, 21.662], [7.97, 4.433, 25.501], [0.864, 5.335, 18.31], [9.724, 10.01, 23.692], [1.402, 8.226, 18.346], [1.736, 2.896, 14.3], [6.221, 4.757, 23.687], [2.866, 7.43, 21.403], [0.93, 1.075, 21.909], [4.473, 7.238, 25.445], [2.721, 7.287, 23.492], [9.733, 7.289, 23.493], [7.831, 3.351, 21.28], [7.971, 5.872, 23.974], [4.587, 8.659, 21.698], [2.719, 4.76, 23.69], [7.972, 0.622, 23.979], [4.474, 9.68, 25.504], [7.97, 9.682, 25.504], [0.974, 9.686, 25.509], [4.304, 4.931, 19.685], [7.987, 8.578, 21.498], [3.503, 9.609, 18.42], [8.491, 8.534, 18.444], [0.602, 4.524, 19.942], [6.11, 3.736, 19.259], [4.601, 6.418, 15.293], [6.176, 9.015, 19.739], [5.327, 3.08, 14.79], [1.906, 4.466, 17.125], [2.025, 10.102, 14.369], [3.153, 7.938, 17.913], [5.637, 1.171, 19.702], [6.695, 7.568, 17.949], [4.738, 7.451, 17.223], [1.231, 2.886, 17.104], [1.411, 5.403, 15.666], [7.396, 3.016, 14.678], [3.769, 2.696, 12.826], [1.348, 1.223, 15.499], [10.239, 7.455, 15.958], [7.959, 3.155, 17.266], [7.684, 4.659, 16.406], [3.567, 4.698, 17.679], [9.742, 1.872, 17.748], [8.566, 1.859, 14.158], [8.791, 5.301, 15.217], [2.582, 7.582, 16.144], [8.052, 5.704, 17.901], [9.746, 5.889, 20.035], [7.894, 0.273, 13.74], [10.088, 7.205, 18.182], [8.661, 7.055, 15.02], [9.956, 0.779, 19.753]]}, "structure_after_r2SCAN": {"cell_angstrom": [10.5, 10.5, 31.0], "elements": "Si Si Si O O Si O Si O O O O O Si O Si O Si O O O Si O O Si O O O O O Si Si Si O Si Si O Si O O O O Si O Si O O O O O Si Si O O O Si Si O O O Si O O Si O O O O O O O O O O Hf O Hf Hf Hf O O Hf O O O O O O Hf Hf O Hf Hf O O Hf Hf O O Hf Hf Hf O O O Hf O Hf O Hf Hf O O O O O Hf O O Hf O O O O O O O O O O Hf O O O O O Hf O O Hf O O O Hf O O O Ge O Lu O Lu Ge O Ge O Lu O O O O O Lu O O Ge O Lu Ge O O O O O Lu Ge O", "tags": "011111111000010101011101111100100011001111100111110000000001000010010111211122221121122112212122121221212111221211121122111121211211222121222221111111111111111111111111111111111", "positions_angstrom": [[6.223, 4.49, 6.86], [6.146, 4.25, 9.953], [8.537, 2.724, 10.951], [4.979, 3.361, 10.628], [5.6, 4.931, 15.856], [1.037, 5.653, 11.076], [0.967, 5.015, 9.592], [0.904, 7.161, 15.118], [10.051, 5.945, 11.721], [4.187, 0.811, 6.209], [7.568, 8.087, 6.311], [6.368, 3.982, 8.388], [7.666, 4.291, 6.112], [5.105, 8.124, 12.936], [9.73, 7.758, 7.792], [4.598, 2.172, 11.61], [4.166, 2.169, 8.403], [6.559, 0.185, 12.669], [9.373, 4.705, 8.046], [8.91, 2.262, 12.425], [3.542, 4.683, 14.153], [2.151, 9.013, 13.309], [4.89, 8.663, 6.664], [1.077, 7.787, 13.646], [9.117, 7.279, 11.727], [5.674, 5.759, 10.114], [7.857, 7.062, 10.751], [7.0, 10.206, 11.184], [3.679, 10.112, 8.503], [10.27, 10.38, 7.52], [7.466, 0.12, 9.672], [9.988, 9.17, 8.534], [6.169, 7.696, 7.12], [6.127, 0.39, 8.685], [6.336, 7.215, 10.236], [2.452, 3.833, 13.288], [9.416, 6.224, 5.762], [9.2, 7.764, 6.257], [9.923, 3.278, 10.413], [1.868, 4.702, 12.07], [5.489, 9.666, 13.256], [10.067, 8.471, 11.181], [1.128, 8.541, 10.698], [8.571, 9.499, 9.211], [10.389, 3.931, 9.059], [5.387, 7.938, 11.34], [8.122, 1.576, 9.884], [7.448, 3.914, 10.848], [1.785, 7.068, 10.82], [8.519, 7.776, 13.149], [9.216, 4.729, 6.416], [3.746, 9.859, 6.883], [6.428, 7.874, 8.743], [5.076, 3.48, 6.254], [2.205, 9.547, 6.342], [0.645, 10.102, 6.186], [0.906, 2.618, 6.517], [0.977, 9.071, 9.154], [0.717, 1.18, 5.714], [7.4, 0.917, 17.995], [3.995, 2.358, 6.783], [5.842, 6.102, 6.822], [2.51, 2.918, 6.391], [4.596, 0.791, 9.166], [4.237, 0.879, 10.728], [0.59, 2.769, 8.137], [10.373, 3.712, 5.84], [1.941, 9.467, 11.745], [10.183, 8.895, 5.491], [5.739, 7.058, 13.947], [5.83, 1.688, 12.576], [3.526, 8.086, 13.405], [9.209, 5.239, 23.367], [3.964, 3.892, 20.918], [5.991, 2.306, 17.733], [5.712, 6.596, 19.438], [0.46, 1.104, 23.66], [5.709, 9.012, 24.756], [2.205, 3.766, 24.759], [5.709, 10.486, 23.367], [1.944, 4.53, 19.675], [9.214, 2.572, 21.036], [5.708, 2.514, 23.174], [9.27, 3.81, 19.182], [1.969, 9.652, 20.547], [3.957, 2.469, 25.132], [0.458, 2.474, 25.132], [3.933, 1.399, 21.58], [5.586, 2.722, 21.033], [9.208, 3.768, 24.759], [2.21, 10.489, 23.373], [9.136, 7.841, 21.101], [5.705, 3.764, 24.758], [2.872, 7.162, 19.189], [0.459, 7.722, 25.132], [9.212, 9.016, 24.761], [3.842, 10.524, 19.958], [2.209, 2.516, 23.173], [9.55, 1.755, 15.266], [3.958, 1.102, 23.658], [3.956, 6.35, 23.652], [7.812, 10.343, 19.808], [5.712, 7.762, 23.17], [3.965, 6.5, 21.435], [7.454, 2.469, 25.13], [0.724, 10.528, 19.204], [4.859, 2.027, 16.217], [2.078, 2.822, 21.056], [7.459, 7.719, 25.126], [0.458, 6.355, 23.656], [5.74, 7.977, 21.052], [0.454, 4.916, 25.185], [9.764, 9.556, 20.408], [0.208, 4.025, 21.219], [0.341, 0.582, 17.322], [3.957, 4.91, 25.18], [7.396, 5.283, 19.662], [0.531, 6.976, 21.502], [9.214, 2.518, 23.175], [2.209, 9.014, 24.759], [2.199, 1.538, 19.56], [7.414, 6.496, 21.396], [7.404, 8.272, 15.968], [7.464, 1.276, 21.37], [7.457, 4.912, 25.181], [0.391, 5.636, 17.894], [9.211, 10.489, 23.372], [0.847, 8.556, 18.283], [1.479, 2.946, 14.137], [5.708, 5.236, 23.367], [2.358, 7.83, 21.108], [0.457, 1.512, 21.573], [3.96, 7.717, 25.125], [2.207, 7.766, 23.172], [9.219, 7.768, 23.173], [7.384, 3.791, 21.013], [7.457, 6.351, 23.654], [4.11, 9.071, 21.384], [2.205, 5.238, 23.37], [7.458, 1.1, 23.659], [3.961, 10.159, 25.184], [7.457, 10.161, 25.184], [0.461, 10.164, 25.189], [3.898, 5.322, 19.393], [7.429, 9.049, 21.412], [3.056, 9.924, 18.159], [8.124, 8.459, 18.906], [0.157, 4.934, 19.613], [5.704, 4.061, 19.009], [4.108, 6.443, 15.308], [5.726, 9.435, 19.451], [5.121, 3.165, 14.536], [1.521, 4.729, 16.829], [2.005, 10.232, 14.304], [2.647, 8.262, 17.726], [5.216, 1.54, 19.438], [6.269, 8.049, 17.756], [4.317, 7.757, 17.047], [0.917, 3.126, 16.913], [1.159, 5.56, 15.261], [7.199, 3.196, 14.461], [3.552, 2.683, 12.702], [1.165, 1.331, 15.436], [9.915, 7.599, 15.609], [7.61, 3.412, 17.045], [7.299, 4.916, 16.207], [3.181, 5.095, 17.304], [9.382, 2.179, 17.487], [8.358, 1.991, 14.055], [8.285, 5.612, 14.953], [2.083, 7.748, 16.064], [7.604, 6.017, 17.624], [9.373, 6.265, 19.732], [7.69, 0.373, 13.784], [9.613, 7.455, 17.771], [8.239, 7.363, 14.79], [9.44, 1.258, 19.48]]}, "run_times": ["melt and quench of 2 cells with the learned potential PET-MAD, 64 runs (177 atoms): 4,263 to 6,006 s each on 4 vCPUs (AMD EPYC).", "r²SCAN relaxation, 127 runs (177 atoms): 154 to 1,325 s each on 16 vCPUs (AMD EPYC, Intel Xeon).", "HSE06 single point, 4 runs (177 atoms): 616 to 988 s each on 16 vCPUs (AMD EPYC, Intel Xeon).", "r²SCAN relaxation (177 atoms): 655 s on 16 vCPUs (Intel Xeon)."]}